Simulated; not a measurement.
{"formula": "CaYAuTe3", "space_group": "P2_1/m", "property": "electric field gradients and quadrupole couplings", "method": {"name": "r²SCAN+rVV10", "program": "dft", "known_error": "These runs use's own PAW data, which differ from the ground state's."}, "notes": ["The gradients are for atoms at rest. Vzz is the tensor's principal value of largest size. A coupling is the size of eQVzz/h, for the isotope's tabulated quadrupole moment Q (Stone, IAEA, INDC(NDS)-0833, 2021). A site's number counts its element's sites in the structure's order.", "Spin–orbit coupling is left out, which can move the gradients at and beside Au and Te. In our tests it moved some heavy elements' by next to nothing, and Bi's in Bi₂Se₃ by over half.", "The remaining notes are on the crystal's structure and ground state.", "Without spin–orbit coupling, a narrow gap in r²SCAN+rVV10 of a compound of Sb, Te, Hg or Tl can be too wide as well as too narrow."], "caution": "Some of these results are doubtful; see the notes after them.", "values": {"sites": {"Ca": {"Vzz_1e21_V_per_m2": -1.22, "asymmetry": 0.63, "isotope": "43Ca", "quadrupole_coupling_size_MHz": 1.2, "highest_NQR_line_MHz": 0.246}, "Y": {"Vzz_1e21_V_per_m2": 1.51, "asymmetry": 0.9}, "Au": {"Vzz_1e21_V_per_m2": 11.1, "asymmetry": 0.54, "Vzz_axis": "at 79° to its shortest bond (to Te)", "isotope": "197Au", "quadrupole_coupling_size_MHz": 146, "highest_NQR_line_MHz": 76.7}, "Te1": {"Vzz_1e21_V_per_m2": 28.4, "asymmetry": 0.12}, "Te2": {"Vzz_1e21_V_per_m2": -2.87, "asymmetry": 0.03}, "Te3": {"Vzz_1e21_V_per_m2": 31.1, "asymmetry": 0.96}}}, "structure": {"cell": {"a": 8.352, "b": 4.255, "c": 10.148, "beta": 103.1}, "sites": [["Ca", "2e", 0.209, 0.25, 0.2808], ["Y", "2e", 0.6814, 0.25, 0.1737], ["Au", "2e", 0.0927, 0.25, 0.586], ["Te", "2e", 0.0659, 0.25, 0.8524], ["Te", "2e", 0.5881, 0.25, 0.8557], ["Te", "2e", 0.7128, 0.25, 0.4776]], "relaxed_in": "r²SCAN+rVV10", "starting_structure": "a calculated one from the Open Quantum Materials Database"}, "ground_state": {"method": "r²SCAN+rVV10", "program": "dft", "energy_above_hull_meV_per_atom": 32, "magnetic_order": "none"}, "notes_on_the_results": {"notes": ["By Löwdin's projections in the DFT code, Au's d orbitals hold 9.76 electrons, and dxy + dx²−y² − (dxz + dyz)/2 − dz² is −0.01, with z along the axis of Vzz. These counts move charge from anions to cations, so they compare only between sites with like neighbours, and to about 0.03 electron. A positive imbalance makes Vzz more positive, but uneven p orbitals, which aren't counted, often outweigh it.", "The gradient at Au is less sure than the known error says. Those of linear gold(I) were 11 to 38% too small, and those of square-planar gold(III) up to 1.9 mm/s off, most of all where the measured one is near zero.", "Where the asymmetry is near 1, Vzz's sign and axis say little."]}, "run_times": {"this_property": ["r²SCAN+rVV10 single point with electric field gradients (12 atoms, 120 k-points): 44 s on 4 vCPUs (Intel Xeon).", "r²SCAN+rVV10 single point (12 atoms, 120 k-points): 18 s on 16 vCPUs (AMD EPYC).", "Together these used 7.7 vCPU-minutes."]}}